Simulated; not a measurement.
{"formula": "Li2CuPdO4", "space_group": "P2/m", "property": "refractive index and optical absorption", "method": {"name": "r²SCAN by independent particles, moved to HSE06's gap, without excitons, local fields, phonons or spin–orbit coupling", "program": "dft", "known_error": "We have no test on magnets, and in our tests on 54 other crystals with direct gaps over 1.2 eV, it missed the refractive index measured below the gap by 3% on average."}, "notes": ["The onsets share the error of HSE06's gap. In our tests on nine magnetic oxides of copper, HSE06's gap was always wider than the measured one, by 1.4 eV on average.", "The remaining notes are on the crystal's structure and ground state.", "r²SCAN binds monovalent Cu in oxides too weakly against divalent Cu and the metal, by about 0.1 eV for each Cu atom in our test against measurement. So it makes Cu₂O unstable against CuO and Cu, though the real one is stable.", "r²SCAN can choose the wrong magnetic order, or give one to a crystal that really has none."], "caution": "Some of these results are doubtful; see the notes after them.", "structure": {"cell": {"a": 5.293, "b": 2.882, "c": 5.653, "beta": 118.64}, "sites": [["Li", "1a", 0, 0, 0], ["Li", "1h", 0.5, 0.5, 0.5], ["Cu", "1c", 0, 0, 0.5], ["Pd", "1e", 0.5, 0.5, 0], ["O", "2m", 0.4473, 0, 0.2202], ["O", "2n", 0.0682, 0.5, 0.7574]], "relaxed_in": "r²SCAN", "starting_structure": "a calculated one from the Alexandria database"}, "values": {"refractive_index_at_long_wavelengths": 2.44, "electronic_permittivity": 5.96, "refractive_index_at_589_nm": 2.64, "refractive_index_at_589_nm_by_polarisation": {"at 30° from a": 2.45, "along b": 2.7, "at 59° from c": 2.76}, "birefringence_at_long_wavelengths": 0.227, "birefringence_at_589_nm": 0.313, "abbe_number": null, "onset_of_direct_absorption_at_1_per_μm_eV": 2.58, "onset_above_band_gap_eV": 0.4, "onset_of_direct_absorption_at_10_per_μm_eV": 3.09, "direct_absorption_at_589_nm_per_μm": 0, "efficiency_of_an_ideal_solar_cell_0.5_μm_thick_by_direct_absorption_percent": 9.6}, "ground_state": {"method": "r²SCAN", "program": "dft", "energy_above_hull_meV_per_atom": 41, "magnetic_order": "antiferromagnetic"}, "notes_on_the_results": {"notes": ["Every transition is moved up by 1.48 eV, which makes the least direct gap 2.42 eV, as in HSE06. The band gap in HSE06 is 2.18 eV, and without phonons nothing is absorbed between the two.", "The transition across r²SCAN's least direct gap is weak: its Kane energy 2|p|²/m is 0.01 eV, as a mean over polarisations. The first transition at that point whose mean Kane energy is 1 eV or more lies 1.46 eV higher.", "Some polarisation reaches 1 per μm at 2.52 eV, and at 2.64 eV all of them do, a spread of 0.12 eV. The first polarisation lies at 5° from b and the last at 46° from c, 84° apart.", "Up to 9 eV, the mean ε₂, smoothed by 0.1 eV, has peaks of 8.2 at 4.8 eV and 6.7 at 6.1 eV.", "The mean index rises by 0.2555 from 656 to 486 nm, for an Abbe number of 6.4, which doesn't count, since the crystal absorbs at or near those wavelengths.", "Sunlight (AM1.5G) offers 11.1 mA/cm² above the band gap of 2.18 eV, of which a film 500 nm thick on a mirror, with no reflection at its front, absorbs 5.6 by direct transitions. With only the radiative loss of a perfect absorber with that gap, a film's efficiency would be 9.6%. That is as uncertain as the absorption near the edge.", "The shift exceeds the gap that it corrects, so the strength of the absorption near the edge is uncertain. Where that absorption is strong, the index is uncertain too, even at long wavelengths. In a magnet one shift for all transitions is crude, and those within an ion's own shell, which colour many such crystals, are missing. Its magnetic order, with its orbitals, has less symmetry than the given structure, and so adds to any difference between polarisations. Domains, or warmth, would average that part out.", "The remaining notes are on the crystal's structure and ground state.", "A non-collinear magnetic order, of which none was calculated, is likely to be lower.", "Without a U, the gap in r²SCAN of a compound with moments on an open d shell can be several times too narrow."]}, "run_times": {"this_property": ["HSE06 single point with band energies (32 atoms, 24 k-points, bands at 5 k-points, spin-polarised): 71 s on 16 vCPUs (Intel Xeon).", "r²SCAN single point with independent-particle optics (32 atoms, 144 k-points, 36-point k-mesh for the optics, 230 bands, k·p interpolation between the k-points, spin-polarised): 2.2 min on 16 vCPUs (Intel Xeon).", "r²SCAN single point with independent-particle optics (32 atoms, 144 k-points, 1 k-point for the optics, 59 empty bands, spin-polarised): 2.2 min on 16 vCPUs (Intel Xeon).", "Together these used 89 vCPU-minutes."]}}